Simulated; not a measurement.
{"formula": "Na3Ca2SbO6", "space_group": "Fddd", "property": "electric field gradients and quadrupole couplings", "method": {"name": "r²SCAN", "program": "dft", "known_error": "In our tests on 74 crystals, 83 quadrupole couplings of various elements lay typically 10% from the measured ones, and within 25% four times in five, though small ones can be far off."}, "notes": ["The gradients are for atoms at rest. Vzz is the tensor's principal value of largest size. A coupling is the size of eQVzz/h, for the isotope's tabulated quadrupole moment Q (Stone, IAEA, INDC(NDS)-0833, 2021). A site's number counts its element's sites in the structure's order.", "Spin–orbit coupling is left out, which can move the gradients at and beside Sb. In our tests it moved some heavy elements' by next to nothing, and Bi's in Bi₂Se₃ by over half.", "The remaining notes are on the crystal's structure and ground state.", "The gap in r²SCAN is typically 20 to 30% too narrow, by our tests."], "caution": "Some of these results are doubtful; see the notes after them.", "values": {"sites": {"Na1": {"Vzz_1e21_V_per_m2": 2.14, "asymmetry": 0.89, "isotope": "23Na", "quadrupole_coupling_size_MHz": 5.38, "highest_NQR_line_MHz": 3.02}, "Na2": {"Vzz_1e21_V_per_m2": -0.91, "asymmetry": 0.35, "isotope": "23Na", "quadrupole_coupling_size_MHz": 2.28, "highest_NQR_line_MHz": 1.17}, "Ca": {"Vzz_1e21_V_per_m2": 3.35, "asymmetry": 0.07, "isotope": "43Ca", "quadrupole_coupling_size_MHz": 3.31, "highest_NQR_line_MHz": 0.708}, "Sb": {"Vzz_1e21_V_per_m2": -1.89, "asymmetry": 0.29, "Vzz_axis": "along b (towards a neighbouring O)", "isotope": "121Sb", "quadrupole_coupling_size_MHz": 24.9, "highest_NQR_line_MHz": 7.34}, "O1": {"Vzz_1e21_V_per_m2": 8.92, "asymmetry": 0.14, "isotope": "17O", "quadrupole_coupling_size_MHz": 5.52, "highest_NQR_line_MHz": 1.65}, "O2": {"Vzz_1e21_V_per_m2": 8.53, "asymmetry": 0.06, "isotope": "17O", "quadrupole_coupling_size_MHz": 5.28, "highest_NQR_line_MHz": 1.58}}}, "structure": {"origin_choice": 2, "cell": {"a": 6.603, "b": 9.487, "c": 19.638}, "sites": [["Na", "8a", 0.125, 0.125, 0.125], ["Na", "16g", 0.125, 0.125, 0.2886], ["Ca", "16g", 0.125, 0.125, 0.4555], ["Sb", "8b", 0.125, 0.125, 0.625], ["O", "16f", 0.125, 0.4124, 0.125], ["O", "32h", 0.0916, 0.3726, 0.8013]], "relaxed_in": "r²SCAN", "starting_structure": "a guess, made by putting other elements into another crystal's structure, and relaxing or resizing it with learned potentials"}, "ground_state": {"method": "r²SCAN", "program": "dft", "energy_above_hull_meV_per_atom": 0, "magnetic_order": "none"}, "notes_on_the_results": {"notes": ["By Löwdin's projections, Sb's p orbital along the axis of Vzz holds 0.61 electrons, and the two across it 0.61 each on average. These counts move charge from anions to cations, so they compare only between sites with like neighbours, and to about 0.03 electron. In our tests an imbalance of under 0.2 electron followed the gradient poorly.", "Where the asymmetry is near 1, Vzz's sign and axis say little.", "The remaining notes are on the crystal's structure and ground state.", "Learned potentials relaxed some other structures of this formula and put them higher, and DFT didn't calculate them, so one may still be lower."]}, "run_times": {"this_property": ["r²SCAN single point with electric field gradients (24 atoms, 135 k-points): 12 s on 16 vCPUs (Intel Xeon).", "r²SCAN single point (24 atoms, 135 k-points): 14 s on 16 vCPUs (Intel Xeon).", "Together these used 6.9 vCPU-minutes."]}}